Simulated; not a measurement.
{"formula": "Fe3Si", "space_group": "Fm-3m", "property": "a calculation that gave no result", "of": {"calculation": "a search for hops corrected by DFT", "settings": {"ion": "Fe", "by": "vacancy", "directions": 1}}, "method": {"name": "a search for hops corrected by DFT, for the crystal as relaxed in r²SCAN", "program": "UPET 0.3.1, and the DFT code"}, "notes": ["The remaining notes are on the crystal's structure and ground state.", "A real form can lie above another if it is made at high pressure or temperature. DFT can also misrank two forms, as r²SCAN puts rutile above anatase, and hcp Co above bcc.", "r²SCAN puts the magnetic metals Cr, Fe and Co too low in energy beside many of their compounds, so one that has been made can seem unstable, most of all where that element is among its competing phases.", "r²SCAN can give a metal moments that are too large, or that the real one lacks, and can choose the wrong order."], "structure": {"cell": {"a": 5.621}, "sites": [["Fe", "4a", 0, 0, 0], ["Fe", "8c", 0.25, 0.25, 0.25], ["Si", "4b", 0.5, 0.5, 0.5]], "relaxed_in": "r²SCAN", "starting_structure": "a measured one from the Crystallography Open Database"}, "ground_state": {"method": "r²SCAN", "program": "dft", "energy_above_hull_meV_per_atom": 15, "magnetic_order": "ferromagnetic"}, "notes_on_the_results": {"notes": ["No barrier is given for Fe by vacancies, since DFT moves the saddle's atoms so far from the learned potential's places that it may be another one. The search ran in the learned potential PET-OMat, in a supercell of 64 atoms that repeats every 9.7 Å, with the crystal's lattice held. The vacancy is neutral, since the crystal is a metal. As the potential relaxes it in this supercell, without DFT, the vacancy is lowest at Fe2. It is 0.51 eV higher at Fe1. In r²SCAN, Fe1 is the lowest, and Fe2 is 0.42 eV higher. Energies are counted from the vacancy's lowest form, and the potential's values, in the same supercell, are in brackets. Those come from structures that the potential relaxed and DFT didn't. The vacancy's hop calculated in r²SCAN is one from Fe1 to Fe2, of 2.43 Å along ⟨111⟩, with its saddle at 0.51 eV (0.63). The potential's own energies, on structures that it relaxed and DFT didn't, give 0.63 eV in this supercell. Taken as they stand, DFT's give a path in all three directions at 0.51 eV. That figure fails a check, so it may be far off, and doesn't count as a value. For such a defect a potential can be much farther from DFT than for a simple ion in a salt. In the supercell the potential has 0.63 eV for the saddle that limits its own easiest path, and on the same structures, with no atom moved, a second potential, MACE-MPA-0, has 0.46 eV.", "The remaining notes are on the crystal's structure and ground state.", "The crystal lies 15 meV per atom above another structure of this formula, one from our own calculations in space group Pm-3n."]}, "run_times": {"this_calculation": ["The learned potential PET-OMat, relaxations and nudged elastic bands for a vacancy's hops (63 atoms, at least 1 path, minima and saddles relaxed again with 255 atoms): 85 s on 16 vCPUs (AMD EPYC).", "The learned potential PET-OMat, finite-difference Hessian to precondition DFT's steps, 3 runs (63 atoms): 37 to 40 s each on 4 vCPUs (AMD EPYC), summing to 1.9 min.", "r²SCAN single point, 16 runs (63 atoms, 5×5×5 k-mesh, spin-polarised): 50 s to 8.4 min each on 16 vCPUs, summing to 49 min.", "Together these used 13 vCPU-hours."]}}